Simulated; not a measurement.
{"step": "CCHCHCHCC* → CCHCHCHC* + C*", "face": "TiSi(210)", "about": "Part of a network of reactions for the thermal atomic layer deposition of TiSi on itself. The slab was cut from the crystal at rev-vdW-DF2's lattice (a = 6.520, b = 3.632, c = 4.994 Å), and is 8.2 Å thick, with its lowest 56% of atoms held and Si outermost. In rev-vdW-DF2 it had the lowest surface energy of 38 endings of 9 low-index faces that aren't polar, each in its smallest cell, at chemical potentials midway between those of the film's equilibria with its two neighbouring solids. In rev-vdW-DF2's tests of this slab with Cl, CO and an adatom, a finer k-mesh than the energies' moved an energy of adsorption by up to 0.005 eV (0.3%), a wider cell (where the site was the same) by 0.006 eV (0.4%), and more held layers by 0.03 eV (1.6%), where the percentages are of those energies' mean size.", "method": "Plane-wave PAW DFT in our DFT code. rev-vdW-DF2 made the structures and vibrations, from starts that learned potentials proposed, and r²SCAN+rVV10, optB88-vdW and RPBE are single points on those structures. optB88-vdW is close kin to rev-vdW-DF2, so their agreement shows little, and RPBE has no dispersion, so it binds large fragments too weakly. A star marks what is adsorbed. Each fragment is alone in its cell on a clean face, where a film that grows is crowded and rough. Energies are electronic, with no zero-point energy unless they say so. The slab is Ti32Si32, with its lowest 36 atoms held, in a cell of 0.97 nm² by 25 Å, with a dipole correction. Its k-mesh is 2×2 shifted for structures and 3×3 shifted for energies, which are extrapolated from a Gaussian smearing of 0.2 eV. Each energy had a search for lower electronic states. rev-vdW-DF2's also tested for a magnet, and the other methods have spin only where it found one. Wavenumbers are with the slab held still, so by the reduced mass the stretch of a bond to one of its atoms is too low, by up to about half where that atom is much the lighter. Reactants and products are each at their lowest found, and apart, from runs that aren't among those timed here. Atoms count as bonded within 1.22 times the sum of their covalent radii plus 0.1 Å, and hollows of different stacking aren't told apart.", "search": "The learned potential PET-MAD began 18 scans and 40 guesses with the bonds half made, and refined the lowest, which it also tried at 24 other places. Another learned potential climbed from 32 copies of the lowest tops. DFT tried 1 of the lowest paths, and a lower one may exist. Moves between sites and conformers are taken to be faster than the step. One calculator jumped between all these structures, which is the likely cause of any warning on its trajectory's energy.", "known_errors": ["Against 15 barriers of small molecules on Ru, Rh, Ir and NiAl, derived from measurements (three are those of functionals that match molecular beams, one of them RPBE), the mean absolute error was 0.41 eV (46% of the mean size) in rev-vdW-DF2, 0.50 (55%) in r²SCAN+rVV10, 0.35 (39%) in optB88-vdW and 0.16 (18%) in RPBE. On average rev-vdW-DF2 put the 7 from the gas 0.56 eV (77%) too low, the 5 splittings on the surface 0.29 eV (31%) too low and the 3 recombinations 0.28 eV (22%) too high. In rev-vdW-DF2, 29 differences between them of over 0.2 eV (0.87 on average) were 58% off, and 86% had the right sign. So rev-vdW-DF2 missed our pass mark (0.2 eV and 25%, with differences under 50% off and 85% right in sign). RPBE met it. Trends between faces are barely tested. No measured case had a halogen, a precursor or a large ligand, or was on Mo or a silicide.", "A random 162 steps were searched again on PET-MAD alone, about three times as hard and from another seed. In rev-vdW-DF2 its top was over 0.1 eV lower (about 14% of a typical barrier) in 24, and that much higher in 11. Only 10 of the lower ones were converged saddles that lead to the products, and those were at most 0.5 eV lower.", "As a test of the program alone, VASP made r²SCAN+rVV10 single points on the same structures for 1099 steps of smaller fragments without spin. Its barriers differed from our DFT code's by a mean 0.004 eV (0.6% of their mean size), and by at most 0.03."], "outcome": "The top is a saddle that was converged on DFT's forces, with a negative curvature along its mode. DFT relaxations from its two sides gave the structures before and after it. Those could stop at 0.05 eV/Å, so either may be a shelf and no true minimum.", "top_above_the_reactants_eV": {"rev-vdW-DF2": 1.22, "r²SCAN+rVV10": 1.29, "optB88-vdW": 1.21, "RPBE": 1.23, "range": "0.08 eV, 6% of their mean size (0.08 eV without RPBE)"}, "reaction_energy_eV": {"rev-vdW-DF2": 0.68, "r²SCAN+rVV10": 0.77, "optB88-vdW": 0.62, "RPBE": 0.79, "range": "0.17 eV, 24% of their mean size (0.15 eV without RPBE)", "signs": "agree"}, "rates": {"about": "By transition-state theory, at kT/h over the highest in free energy of the top and the two sides, with no tunnelling, diffusion or count of equivalent paths. Where two fragments meet, a constant is per site, and is to be multiplied by both coverages. The adsorbate's atoms vibrate harmonically on a rigid slab, with imaginary modes and those under 50 cm⁻¹ raised to that, which understates the entropy of what is loosely bound.", "°C": [200, 300, 400], "forward": {"rev-vdW-DF2_zero_point_change_to_the_top_eV": -0.07, "rev-vdW-DF2_prefactor_over_the_top_at_300_°C_per_s": "6.9e+12", "log10_rate_constant_per_s": {"rev-vdW-DF2": [0.5, 2.7, 4.3], "r²SCAN+rVV10": [-0.1, 2.2, 3.8], "optB88-vdW": [0.7, 2.9, 4.4], "RPBE": [0.4, 2.7, 4.2], "range": [0.8, 0.7, 0.6], "range_without_RPBE": [0.8, 0.7, 0.6]}}, "backward": {"rev-vdW-DF2_zero_point_change_to_the_top_eV": -0.03, "rev-vdW-DF2_prefactor_over_the_top_at_300_°C_per_s": "4.4e+12", "log10_rate_constant_per_s": {"rev-vdW-DF2": [7.1, 8.1, 8.8], "r²SCAN+rVV10": [7.4, 8.3, 9.0], "optB88-vdW": [6.7, 7.7, 8.5], "RPBE": [8.2, 9.0, 9.6], "range": [1.5, 1.3, 1.1], "range_without_RPBE": [0.7, 0.6, 0.5]}}}, "in_rev-vdW-DF2": {"apart": {"CCHCHCHCC*": "C to 1 Si and 2 Ti (×2); C to 2 Ti; C to 1 Ti (×3)", "C*": "C to 1 Si and 4 Ti", "CCHCHCHC*": "C to 1 Si and 2 Ti; C to 1 Ti (×3); C to 2 Si and 2 Ti"}, "along_the_path": {"before": {"eV_against_the_top_on_the_structures_mesh": -1.23, "parting_C1–C2_Å": 1.39, "bonded": "C to 1 Si and 2 Ti (×2); C to 2 Ti; C to 1 Ti (×3)"}, "top": {"eV_against_the_top_on_the_structures_mesh": 0.0, "parting_C1–C2_Å": 2.15, "bonded": "C to 1 Si and 2 Ti (×3); C to 1 Ti (×3)"}, "after": {"eV_against_the_top_on_the_structures_mesh": -0.14, "parting_C1–C2_Å": 2.62, "bonded": "C to 1 Si and 2 Ti (×3); C to 1 Ti (×3)"}}, "at_the_top": {"bonds_to_the_slab_Å": {"C1–Si(s)": [1.9], "C1–Ti(s)": [1.98, 2.0], "C2–Ti(s)": [2.01, 2.3], "C2–Si(s)": [2.05], "C3–Ti(s)": [2.42], "C5–Ti(s)": [2.43], "C7–Ti(s)": [2.37], "C9–Si(s)": [1.86], "C9–Ti(s)": [2.09, 2.27]}, "own_bonds_Å": {"C2–C3": 1.39, "C3–H4": 1.1, "C3–C5": 1.42, "C5–H6": 1.09, "C5–C7": 1.41, "C7–H8": 1.1, "C7–C9": 1.41}, "bader_charge_e": -3.8, "bader_charges_e": {"C1": -1.47, "C2": -0.9, "C3": -0.09, "H4": 0.07, "C5": -0.1, "H6": 0.05, "C7": -0.1, "H8": 0.04, "C9": -1.29}, "work_function_eV": {"clean": 4.59, "with_it": 4.39}, "d_band_centre_of_the_bonded_atoms_when_clean_eV": 1.05, "largest_move_of_a_slab_atom_Å": 0.34, "wavenumbers_cm-1": "211i 184 218 255 317 360 377 425 478 503 510 524 553 776 839 862 912 993 1124 1203 1219 1362 1412 1433 3015 3016 3085", "structure_Å": "C1 0.00 0.00 0.61; C2 -0.94 1.92 0.91; C3 -1.91 1.78 1.89; H4 -2.05 0.78 2.32; C5 -2.84 2.77 2.29; H6 -3.63 2.47 2.98; C7 -2.86 4.09 1.79; H8 -3.68 4.73 2.12; C9 -1.96 4.59 0.82; Ti(s) 0.04 1.44 -0.79; Ti(s) -0.62 -1.62 -0.35; Si(s) 1.75 -0.58 0.14; Ti(s) -2.82 2.72 -0.15; Si(s) -0.37 3.78 0.26; Ti(s) -2.22 5.92 -0.78"}}, "notes_on_the_results": {"doubts": ["C* moves an atom of the slab by 1.02 Å, so it doesn't simply lie on the face as that was cut."]}, "run_times": ["a search for a fragment's poses with the learned potential PET-MAD (73 atoms): 580 s on 16 vCPUs (AMD EPYC).", "a search for a step's saddles with the learned potential PET-MAD (73 atoms): 530 s on 16 vCPUs (AMD EPYC).", "rev-vdW-DF2 search for a saddle and its ends in our DFT code, with the learned potential PET-MAD choosing the steps (73 atoms): 328 s on 16 vCPUs (AMD EPYC).", "rev-vdW-DF2 relaxation of a slab in our DFT code (64 atoms): 52 s on 16 vCPUs (Intel Xeon).", "rev-vdW-DF2 single point on a slab in our DFT code, with a search for lower electronic states, 3 runs (64 to 73 atoms): 60 to 1,051 s each on 16 vCPUs (AMD EPYC, Intel Xeon).", "r²SCAN+rVV10 single point on a slab in our DFT code, with a search for lower electronic states, 2 runs (64 to 73 atoms): 346 to 355 s each on 16 vCPUs (Intel Xeon).", "optB88-vdW single point on a slab in our DFT code, with a search for lower electronic states, 2 runs (64 to 73 atoms): 44 to 72 s each on 16 vCPUs (AMD EPYC, Intel Xeon).", "RPBE single point on a slab in our DFT code, with a search for lower electronic states, 2 runs (64 to 73 atoms): 32 to 42 s each on 16 vCPUs (Intel Xeon).", "searches for saddles and their ends with a learned potential, and not DFT (73 atoms): 27 s on one shared H100.", "rev-vdW-DF2 force constants of an adsorbate by finite differences in our DFT code, 2 runs (73 atoms): 313 to 344 s each on 16 vCPUs (AMD EPYC, Intel Xeon)."]}